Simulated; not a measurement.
{"formula": "Co", "space_group": "P6_3/mmc", "property": "a calculation that gave no result", "of": {"calculation": "a random alloy's supercell", "settings": {"element": "Co", "by": "Re", "share": 0.5}}, "method": {"name": "a random alloy's supercell, for the crystal as relaxed in r²SCAN", "program": "dft"}, "notes": ["The remaining notes are on the crystal's structure and ground state.", "A real form can lie above another if it is made at high pressure or temperature. DFT can also misrank two forms, as r²SCAN puts rutile above anatase, and hcp Co above bcc.", "r²SCAN can give a metal moments that are too large, or that the real one lacks, and can choose the wrong order."], "structure": {"cell": {"a": 2.471, "c": 4.018}, "sites": [["Co", "2c", "1/3", "2/3", 0.25]], "relaxed_in": "r²SCAN", "starting_structure": "a measured one from the Crystallography Open Database"}, "ground_state": {"method": "r²SCAN", "program": "dft", "energy_above_hull_meV_per_atom": 34, "magnetic_order": "ferromagnetic"}, "notes_on_the_results": {"notes": ["It was stopped before it finished.", "The remaining notes are on the crystal's structure and ground state.", "The crystal lies 34 meV per atom above another structure of this formula, one from the Materials Project in space group Im-3m."]}, "run_times": {"this_calculation": ["The learned potential PET-MAD, first guess at the structure, which DFT may not use (2 atoms): 14 s on 4 vCPUs (Intel Xeon).", "r²SCAN single point, 4 runs (2 atoms): from 2 s (2,250 k-points, light settings) to 6 s (2,250 k-points, spin-polarised, light settings) on 4 vCPUs (AMD EPYC), summing to 14 s.", "r²SCAN relaxation, 4 runs (2 atoms): from 2 s (1,352 k-points, 2 steps) to 17 s (3,564 k-points, 4 steps) on 4 vCPUs, summing to 41 s.", "r²SCAN single point with band energies (2 atoms, 1,764 k-points, bands at 502 k-points): 10 s on 4 vCPUs (AMD EPYC).", "The learned potential PET-OMat, relaxations of the shaken end members, with the choice of their supercell (60 atoms): 23 s on 4 vCPUs (Intel Xeon).", "icet and the learned potential PET-OMat, search for a special quasirandom structure, and its relaxation to start DFT from (60 atoms): 25 s on 4 vCPUs (Intel Xeon).", "r²SCAN relaxation, with its SCF unconverged, 2 runs (60 atoms, 4×4×4 k-mesh, spin-polarised): 96 min to 4.0 h each on 16 vCPUs (AMD EPYC).", "r²SCAN relaxation, out of memory (60 atoms, 4×4×4 k-mesh, spin-polarised): 5 s on 32 vCPUs (AMD EPYC).", "Together these used 90 vCPU-hours."]}}